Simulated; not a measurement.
{"film": "amorphous In–Ga oxide (In:Ga = 1:2)", "defect": "an oxygen vacancy", "method": "Plane-wave PAW DFT in VASP 6.6.1, with the potentials In_d, Ga_d_GW, Zn, O and H, at 450 eV, in a periodic amorphous cell of about 72 metal atoms, made self-consistent at the one k-point (¼, ¼, ¼). Each run begins with a rough one in PBEsol, which in a charged cell gives a BRMIX warning, as it starts from neutral atoms. Every run is a single point at a structure that r²SCAN relaxed in our DFT code, in a cell that a learned potential had quenched. A defect's structure is a minimum from a search about one site. It needn't be the lowest there, nor its charge the stable one. The cell has one defect for about 100 O, and a uniform background cancels any charge. Its O are matched to the perfect film's by the least movement, which also names any vacant site, and a distance from the defect is from the nearest of that site and its H. r²SCAN and LAK are meta-GGAs, and HSE06 is a screened hybrid. A quadrupole coupling, as NMR sees it, is C_Q = eQV_zz/h, where V_zz is the largest principal value in size of the electric field gradient at the nucleus, with the atoms at rest and no spin. η is that tensor's asymmetry, from 0 to 1, and near 1 the sign of C_Q means little. Q is 2.85783 for ²H, −25.58 for ¹⁷O, 772 for ¹¹⁵In, 107 for ⁷¹Ga and 122 for ⁶⁷Zn, in mb (Pyykkö, Mol. Phys. 116, 1328, 2018), the last good to 8%. The cores are frozen, so their polarisation is left out. The atoms described are any H, any hydroxyl's O, the nearest metal to any H on metal and, where electrons are trapped, the nearby metal or pair of metals whose spheres gain most s electrons in r²SCAN. Beside an H, those must also match the metals that hold the electrons in our DFT code. If that leaves no O or no metal, the most changed one is added, which is that within 4 Å whose 1s level the defect moves most, up or down. In, Ga and Zn count as bonded to O within 2.65, 2.35 and 2.5 Å, and to H within 2.45, 2.2 and 2.25, and H to O within 1.3.", "film's_making": "The film is modelled by 8 cubic, periodic and stoichiometric cells of 180 atoms, with no surface and no hydrogen of their own. A learned potential cooled each from a melt, at 10 K/ps from 1,900 to 700 K, at no pressure. r²SCAN relaxed the cells to zero pressure, though a cube keeps a shear stress of about 1 GPa, and aged them: it put a vacancy (neutral, and +2) or a proton at each O, or a hydride beside each metal atom, relaxed, undid that and relaxed again, and kept any form that was over 0.04 eV lower with no O–O or metal–metal bond. A wider search can still find lower ones. A sputtered or ALD film isn't made so, and its structure may differ.", "known_errors": "Against PySCF's r²SCAN with all electrons in 11 small molecules, the gradients at In, Ga and Zn were on average 10 to 12% too small with the usual potentials, and 2 to 4% with semicore ones, which free the next s and p shells. With either they were about 4% too small at O, and 3% too large at H. In four cells of amorphous InGaZnO₄, semicore potentials raised In's by 10%, Ga's by 9% and Zn's by 4%. No value here is corrected for that. In five defects' cells with the usual potentials, a cutoff of 600 eV or four k-points moved an element's in r²SCAN by under 1% on average. No larger cell was tried, and no second code has repeated a film.", "lab_check": "Against seven measured couplings of Zn, Ga and O in crystalline oxides and hydroxides, r²SCAN's median miss was 20%, which misses our bar of 15%, LAK's 20% and HSE06's 18%. r²SCAN's were 20 to 26% too small at three Ga, 43% at the one Zn, and up to 17% too large at three O. With semicore potentials, which we tried afterwards, its median miss was 18%. We found none at In or H, or in a film.", "series": "Quadrupole couplings: oxygen vacancies in amorphous In–Ga oxide (In:Ga = 1:2)", "cell": {"name": "cell 2, site 131, from a later search", "atoms_with_no_defect": "In24 Ga48 O108", "side_Å": 13.1, "film's_density_g/cm³": 5.82}, "charge": "+2", "metals_about_the_vacant_site_in_the_perfect_film": "Ga2", "atoms_within_4_Å_of_the_defect_or_described_below,_by_their_numbers_in_this_cell,_xyz_in_Å": "the vacant site: 0.00 0.00 0.00; O 115: -1.14 0.86 0.67; Ga 64: -1.20 0.94 -1.15; O 81: 1.19 -0.09 2.08; O 76: -0.79 -0.31 -2.42; Ga 37: -0.28 -2.60 0.59; Ga 36: 1.88 1.43 1.42; In 5: -0.79 -0.09 2.66; O 100: -1.51 -1.82 1.70; O 108: 2.73 1.10 -0.18; O 130: -0.64 -2.72 -1.18; O 142: -0.39 2.44 -1.80; O 149: 0.82 2.86 0.73; Ga 58: -0.95 2.65 1.26; O 169: 1.37 -2.76 1.30; O 120: -3.03 1.13 -1.31; O 78: 1.86 -1.27 -2.84; Ga 24: 0.63 0.19 -3.59; Ga 40: -1.80 -1.98 -2.71; O 175: -0.93 2.13 3.03; In 21: 3.45 -0.20 -1.81; In 10: 1.61 3.03 -2.02", "nuclei": [{"nucleus": "¹⁷O of atom 149", "is": "the most changed O within 4 Å", "neighbours_(and_how_many_O_each_metal_has)": "Ga at 1.86 Å (4 O), Ga at 1.87 Å (5 O), Ga at 1.91 Å (4 O)", "from_the_defect_Å": 3.06, "in_the_perfect_film": "Ga at 1.87 Å (4 O), Ga at 1.91 Å (4 O), Ga at 1.93 Å (4 O)", "moved_from_there_Å": 0.35, "in_the_perfect_film_in_r²SCAN": {"C_Q_MHz": 5.88, "η": 0.43}, "C_Q_MHz": {"r²SCAN": 4.54, "LAK": 4.29, "HSE06": 4.69}, "η": {"r²SCAN": 0.33, "LAK": 0.34, "HSE06": 0.32}}, {"nucleus": "⁷¹Ga of atom 37", "is": "the most changed metal within 4 Å", "neighbours": "O at 1.80, 1.81, 1.83 and 1.93 Å; nearest metal Ga at 2.82 Å", "from_the_defect_Å": 2.68, "in_the_perfect_film": "O at 1.83, 1.83, 1.85 and 1.87 Å; nearest metal In at 3.00 Å", "moved_from_there_Å": 0.85, "in_the_perfect_film_in_r²SCAN": {"C_Q_MHz": 8.3, "η": 0.72}, "C_Q_MHz": {"r²SCAN": 24.5, "LAK": 24.8, "HSE06": 25.6}, "η": {"r²SCAN": 0.26, "LAK": 0.27, "HSE06": 0.26}}], "other_atoms_within_4_Å": {"columns": "the atom (and its neighbours), its distance from the defect in Å, C_Q in MHz in the perfect film in r²SCAN, the same here in r²SCAN, LAK and HSE06, and η here in r²SCAN", "rows": ["O 115 (InGa2, was In2Ga) 1.58 4.83 4.85 4.53 5.07 0.70", "Ga 64 (4 O) 1.91 -11.4 -14.8 -14.6 -15.4 0.88", "O 81 (In2Ga) 2.40 5.08 5.16 4.73 5.42 0.42", "O 76 (Ga3) 2.57 6.40 6.66 6.28 6.83 0.14", "Ga 36 (4 O) 2.76 -22.8 25.8 25.8 26.6 0.06", "In 5 (6 O, was 5 O) 2.77 -149 118 116 124 0.75", "O 100 (InGa2) 2.91 5.23 4.92 4.62 5.11 0.41", "O 108 (InGa2) 2.95 4.34 4.57 4.32 4.75 0.77", "O 130 (In2Ga2) 3.03 -2.52 -3.59 -3.43 -3.65 0.86", "O 142 (InGa2) 3.06 4.86 4.79 4.50 4.97 0.39", "Ga 58 (5 O, was 4 O) 3.08 12.7 -9.3 -9.5 -9.5 0.70", "O 169 (InGa2) 3.34 4.93 4.07 3.85 4.19 0.98", "O 120 (Ga3) 3.49 4.74 3.91 3.64 4.10 0.39", "O 78 (In3Ga) 3.62 -2.26 -2.17 -2.05 -2.29 0.96", "Ga 24 (5 O) 3.65 20.6 20.7 20.8 21.1 0.49", "Ga 40 (6 O) 3.81 -24.8 -29.0 -29.3 -30.0 0.34", "O 175 (InGa2, was Ga3) 3.82 4.17 3.67 3.48 3.82 0.82", "In 21 (6 O) 3.90 170 160 155 168 0.17", "In 10 (5 O) 3.99 -255 -236 -233 -248 0.47"]}, "run_times": ["r²SCAN ground state, with core levels and field gradients, in VASP, 2 runs (179 to 180 atoms): 584 to 780 s each on 16 vCPUs (AMD EPYC).", "LAK ground state, with core levels and field gradients, in VASP (179 atoms): 413 s on 16 vCPUs (AMD EPYC).", "HSE06 ground state, with core levels and field gradients, in VASP (179 atoms): 4,983 s on 16 vCPUs (AMD EPYC)."]}